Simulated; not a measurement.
{"formula": "La2O2(O2)", "space_group": "Immm", "property": "band gap", "method": {"name": "HSE06, without phonons or spin–orbit coupling, but for the values that name the coupling", "program": "dft"}, "notes": ["Coordinates of k are in the reciprocal axes of the conventional cell."], "values": {"band_gap_eV": 4.51, "gap_type": "direct", "valence_top_at": "zone-boundary point k = (0, 0, 1)", "conduction_bottom_at": "zone-boundary point k = (0, 0, 1)", "least_direct_gap_eV": 4.51, "band_gap_with_spin_orbit_eV": 4.52}, "structure": {"cell": {"a": 3.738, "b": 4.418, "c": 12.002}, "sites": [["La", "4i", 0, 0, 0.3513], ["O", "4g", 0, 0.331, 0], ["O", "4j", 0.5, 0, 0.2301]], "relaxed_in": "r²SCAN", "starting_structure": "a calculated one from the Alexandria database"}, "ground_state": {"method": "r²SCAN", "program": "dft", "energy_above_hull_meV_per_atom": 78, "band_gap_eV": 3.4, "magnetic_order": "none"}, "notes_on_the_results": {"notes": ["The gap with spin–orbit coupling is HSE06's, plus the 0.01 eV that the coupling adds to the gap in r²SCAN on this structure.", "The remaining notes are on the crystal's structure and ground state.", "The crystal lies 78 meV per atom above another structure of this formula, one built by analogy with a form of NdO₂, in space group C2/m."], "on_the_method": {"known_error": "In our tests on crystals other than halides to which it gave 4 to 6 eV, HSE06 missed 14 measured band gaps by 0.4 eV on average, nearly always too narrow, and 28 edges of absorption by as much, either way."}}, "run_times": {"this_property": ["HSE06 single point with band energies (6 atoms, 64 k-points, bands at 3 k-points): 10 s on 16 vCPUs (AMD EPYC).", "r²SCAN+SOC single point with band energies (6 atoms, 120 k-points, with a search for the band edges over many further k-points): 14 s on 16 vCPUs (AMD EPYC).", "Together these used 6.4 vCPU-minutes.", "Of these, the runs added for a study of the band edges with spin–orbit coupling (methods run: r²SCAN+SOC) used 3.7 vCPU-minutes.", "A calculation may also rest on runs that weren't added for it."]}}